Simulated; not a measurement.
{"formula": "Nb3VMo8", "space_group": "Immm", "property": "plasma frequency and Fermi velocity", "method": {"name": "r²SCAN", "program": "The DFT code and BoltzTraP2 26.3.1", "known_error": "In our tests on 28 metals, its plasma frequencies missed the measured ones by 13% in the median and were mostly too high, most of all in the magnets Fe and FeSn, at 1.7 and 2.6 times the measured."}, "notes": ["BoltzTraP2 interpolated the bands from 9708 irreducible k-points. The sums over the Fermi surface are at 300 K, without spin–orbit coupling. The plasma frequency is Drude's, unscreened. All electrons are taken to have one mean free path λ, which isn't calculated. Correlations that make electrons heavier are left out."], "structure": {"cell": {"a": 4.477, "b": 8.964, "c": 9.548}, "sites": [["Nb", "2a", 0, 0, 0], ["Nb", "4h", 0, 0.2473, 0.5], ["V", "2d", 0.5, 0, 0.5], ["Mo", "4i", 0, 0, 0.3326], ["Mo", "4j", 0.5, 0, 0.1721], ["Mo", "8l", 0, 0.2526, 0.1691]], "relaxed_in": "r²SCAN", "starting_structure": "a calculated one from the Alexandria database"}, "values": {"plasma_frequency_eV": 6.46, "rms_fermi_velocity_1e5_m_per_s": 7.36, "resistivity_times_mean_free_path_1e-16_ohm_m2": 9.43, "lowest_plasma_frequency_eV": 6.23, "highest_plasma_frequency_eV": 6.65, "resistivity_times_mean_free_path_along_best_axis_1e-16_ohm_m2": 9.19, "resistivity_times_mean_free_path_along_worst_axis_1e-16_ohm_m2": 9.77}, "ground_state": {"method": "r²SCAN", "program": "dft", "energy_above_hull_meV_per_atom": 11, "magnetic_order": "none"}, "notes_on_the_results": {"notes": ["The plasma frequency is 6.65 eV along b, 6.48 along a and 6.23 along c, with a root mean square of 6.46. On their own k-mesh, these sums have 0.47 states per eV and atom at the Fermi level.", "The resistivity times λ is 9.19 × 10⁻¹⁶ Ω m² along a, 9.35 along b and 9.77 along c, with a harmonic mean of 9.43."]}, "run_times": {"this_property": ["r²SCAN single point with band energies, 23 runs (12 atoms, 288 k-points): from 9 s (bands at 78 k-points) to 54 s (bands at 1,079 k-points) on 16 vCPUs (AMD EPYC), summing to 14 min.", "BoltzTraP2, band interpolation and Boltzmann transport, 4 runs (12 atoms): from 7 s (8 bands, 78 irreducible k-points) to 19 s (9 bands, 1,319 irreducible k-points) on 4 vCPUs (AMD EPYC), summing to 47 s.", "BoltzTraP2, band interpolation and Boltzmann transport, 2 runs (12 atoms, 9 bands): 48 s (3,872 irreducible k-points) and 6.5 min (9,708 irreducible k-points) on 32 vCPUs.", "Together these used 7.5 vCPU-hours."]}}